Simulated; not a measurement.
{"formula": "C36H34N2NiO6", "space_group": "P-1", "property": "orbital make-up of the electronic states", "method": {"name": "r²SCAN+rVV10, with Löwdin's projections of the states", "program": "our DFT code", "known_error": "In our tests on 61 crystals, our DFT code and VASP agreed within 0.05 eV on a centre and 1 point on a share nine times in ten, but another choice of orbitals often changes a share by 10 to 60% of itself, and typically moves a centre by 0.1 eV, or by 0.3 for an early metal's d and 0.7 for a metal's p."}, "notes": ["Our DFT code projects the states on free atoms' orbitals, made orthogonal by Löwdin's method, and our own script averages over energy, so counts and shares are approximate.", "A shell's centre is the mean energy of the middle 80% of its filled states, over all its element's atoms, and its marks are the means around their 10% and 90% points. Its count includes its share of the bonds, so a formally empty shell has one too.", "What a shell has below the lowest energy that is counted, as in the 2s bands of N, O and F, is left out, so its count can be short.", "Energies are from the valence-band top, and states are counted down to −12 eV. A shell may have gaps between its marks, so its centre is a mean and needn't be a level. Weight in a distant band can pull a mark far out, and the centre too.", "The shares of the highest filled and the lowest empty state are means over any states that are degenerate with them. Those within 0.3 eV can differ, since a flatter band nearby can outweigh that state.", "The rest of the states lies in shells that aren't named, such as most elements' outer s, or in no orbital, as between the atoms. Most metals' empty p shells aren't projected on, so their neighbours' counts and shares take in part of that weight.", "The remaining notes are on the crystal's structure and ground state.", "Without a U, the gap in r²SCAN+rVV10 of a compound with moments on an open d shell can be several times too narrow.", "r²SCAN+rVV10 can choose the wrong magnetic order, or give one to a crystal that really has none."], "caution": "The crystal's structure or ground state is in some doubt; see the notes after the results.", "structure": {"cell": {"a": 6.087, "b": 7.267, "c": 17.142, "alpha": 98.08, "beta": 96.13, "gamma": 95.54}, "sites": [["N", "2i", 0.3899, 0.3959, 0.9136], ["H", "2i", 0.0294, 0.9046, 0.2555], ["H", "2i", 0.023, 0.7043, 0.5196], ["H", "2i", 0.0323, 0.3516, 0.2348], ["H", "2i", 0.1448, 0.5638, 0.9467], ["H", "2i", 0.2006, 0.5584, 0.8469], ["H", "2i", 0.1867, 0.7262, 0.679], ["H", "2i", 0.2293, 0.5428, 0.3583], ["H", "2i", 0.2788, 0.317, 0.7201], ["H", "2i", 0.2819, 0.4866, 0.0854], ["H", "2i", 0.3359, 0.0281, 0.3629], ["H", "2i", 0.3269, 0.9274, 0.4959], ["H", "2i", 0.3253, 0.7349, 0.1047], ["H", "2i", 0.3245, 0.3332, 0.4634], ["H", "2i", 0.393, 0.6863, 0.9244], ["H", "2i", 0.395, 0.1307, 0.9402], ["H", "2i", 0.3819, 0.9116, 0.8037], ["H", "2i", 0.4124, 0.6003, 0.1794], ["Ni", "1a", 0, 0, 0], ["C", "2i", 0.028, 0.8612, 0.3136], ["C", "2i", 0.0213, 0.7497, 0.462], ["C", "2i", 0.1453, 0.2644, 0.6728], ["C", "2i", 0.1532, 0.3219, 0.5981], ["C", "2i", 0.1931, 0.1159, 0.1302], ["C", "2i", 0.1995, 0.9316, 0.374], ["C", "2i", 0.1946, 0.8748, 0.4482], ["C", "2i", 0.2022, 0.3338, 0.2551], ["C", "2i", 0.2749, 0.5604, 0.9079], ["C", "2i", 0.2955, 0.2487, 0.9402], ["C", "2i", 0.3112, 0.2083, 0.2081], ["C", "2i", 0.3124, 0.4405, 0.3238], ["C", "2i", 0.3425, 0.4487, 0.5835], ["C", "2i", 0.3581, 0.7087, 0.698], ["C", "2i", 0.395, 0.6073, 0.1158], ["C", "2i", 0.4111, 0.44, 0.5102], ["C", "2i", 0.4644, 0.5767, 0.6526], ["C", "2i", 0.4685, 0.8151, 0.7673], ["O", "2i", 0.0117, 0.8683, 0.8861], ["O", "2i", 0.1082, 0.2434, 0.9643], ["O", "2i", 0.2968, 0.0293, 0.0788]], "relaxed_in": "r²SCAN+rVV10", "starting_structure": "a measured one from the Crystallography Open Database"}, "values": {"filled_shells": {"N 2p": {"electrons_per_atom": 2.9, "centre_eV": -5.04, "lower_mark_eV": -8.2, "upper_mark_eV": -1.2}, "H 1s": {"electrons_per_atom": 0.7, "centre_eV": -6.01, "lower_mark_eV": -9.8, "upper_mark_eV": -3.3}, "Ni 3d": {"electrons_per_atom": 8.3, "centre_eV": -1.26, "lower_mark_eV": -4.1, "upper_mark_eV": -0.2}, "C 2p": {"electrons_per_atom": 2.8, "centre_eV": -5.27, "lower_mark_eV": -9.6, "upper_mark_eV": -1.7}, "O 2p": {"electrons_per_atom": 4.7, "centre_eV": -3.98, "lower_mark_eV": -7.6, "upper_mark_eV": -1.3}}, "shares_within_0.3_eV_of_the_valence_band_top_percent": {"C 2p": 42, "Ni 3d": 35, "O 2p": 19, "N 2p": 1, "H 1s": 1, "the rest": 2}, "shares_within_0.3_eV_of_the_conduction_band_bottom_percent": {"C 2p": 93, "O 2p": 3, "H 1s": 1, "the rest": 4}, "shares_of_the_highest_filled_state_percent": {"C 2p": 92, "Ni 3d": 3, "O 2p": 3, "the rest": 2}, "shares_of_the_lowest_empty_state_percent": {"C 2p": 92, "O 2p": 2, "H 1s": 1, "the rest": 4}, "other_spins_edge_below_the_valence_band_top_eV": 0.0, "other_spins_edge_above_the_conduction_band_bottom_eV": 0.0, "top_and_bottom_have_opposite_spins": true}, "ground_state": {"method": "r²SCAN+rVV10", "program": "our DFT code", "energy_above_hull_meV_per_atom": 165, "magnetic_order": "ferromagnetic", "kind_of_order_is_decided_in_this_method": false}, "notes_on_the_results": {"notes": ["The remaining notes are on the crystal's structure and ground state.", "The magnetic order is undecided, since the lowest states are too close to rank with confidence."]}, "run_times": {"this_property": ["Our DFT code, r²SCAN+rVV10 single point with density of states (79 atoms, 48 k-points, 288-point k-mesh for the density of states, spin-polarised): 7.5 min on 16 vCPUs (AMD EPYC)."]}}